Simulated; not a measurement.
{"formula": "SrMgAg4Zn2", "space_group": "R-3m", "property": "relaxed structure and formation energy", "method": {"name": "r²SCAN", "program": "dft", "known_error": "On alloys and other crystals with few anions or none in our tests, it missed measured formation enthalpies by 0.05 eV per atom and volumes by 1.5% on average. Its competing phases and elements may have used any of our builds. Put on one zero, their energies agreed within 0.13 meV per atom in nine of ten, but about one magnetic run in fifty ended in another state."}, "notes": ["A learned potential took the relaxation's first steps, and DFT finished it. No distortion of lower symmetry was looked for, except any that an order of spins or orbitals brings, so the crystal may be unstable against one.", "The hull is built from a list of measured and predicted phases of these elements, in the same method. Most of those were relaxed by a learned potential and then loosely by DFT, which in a few left the potential's cell as it was.", "In our tests the cohesive energies of 22 transition metals missed by 0.4 eV per atom on average, and a compound carries its elements' errors in proportion.", "The states at the Fermi level are averaged over about 0.1 eV.", "A label such as Ag1 counts that element's sites, in the structure's order.", "The formation energy is relative to fcc Sr (ferromagnetic in r²SCAN, unlike the real metal; the moments lower that metal by about 8 meV per Sr atom), hcp Mg, fcc Ag and hcp Zn.", "Our list of phases has no other structure of this formula, so none was compared."], "structure": {"cell": {"a": 4.528, "c": 27.503}, "sites": [["Sr", "3a", 0, 0, 0], ["Mg", "3b", 0, 0, 0.5], ["Ag", "6c", 0, 0, 0.1272], ["Ag", "6c", 0, 0, 0.405], ["Zn", "6c", 0, 0, 0.2365]], "relaxed_in": "r²SCAN", "before_relaxation": {"source": "a calculated one from the Alexandria database", "space_group": "R-3m", "cell": {"a": 4.589, "c": 27.548}, "sites": [["Sr", "3a", 0, 0, 0], ["Mg", "3b", 0, 0, 0.5], ["Ag", "6c", 0, 0, 0.1275], ["Ag", "6c", 0, 0, 0.4037], ["Zn", "6c", 0, 0, 0.2376]]}}, "values": {"formation_energy_eV_per_atom": -0.122, "energy_above_hull_meV_per_atom": 97, "cohesive_energy_eV_per_atom": 2.36, "band_gap_eV": 0.0, "states_at_fermi_level_per_eV_per_atom": 0.4, "unenhanced_sommerfeld_coefficient_mJ_per_K2_per_mol_of_atoms": 0.94, "density_g_per_cm3": 6.88, "volume_Å3_per_atom": 20.35, "magnetic_order": "none", "dimensions_of_bonding": 3, "is_polar": false, "nearest_neighbours_Å": {"Mg–Ag": 2.61, "Ag–Zn": 2.7, "Sr–Ag": 3.27}, "neighbours": {"Sr": "8 Ag (6 at 3.27 and 2 at 3.50 Å) and 6 Zn at 3.73 Å", "Mg": "8 Ag (2 at 2.61 and 6 at 2.83 Å)", "Ag1": "4 Zn (3 at 2.74 and 1 at 3.01 Å), 3 Mg at 2.83 Å, 3 Ag at 3.03 Å and 1 Sr at 3.50 Å [3 more Ag at 3.40 Å]", "Ag2": "1 Mg at 2.61 Å, 3 Zn at 2.70 Å, 3 Ag at 3.03 Å and 3 Sr at 3.27 Å", "Zn": "7 Ag (3 at 2.70, 3 at 2.74 and 1 at 3.01 Å), 3 Mg at 3.24 Å and 3 Sr at 3.73 Å"}, "lowest_mixture_of_other_formulas": [{"formula": "Sr2Ag6Zn3", "space_group": "R-3c", "share_of_atoms": 0.592, "formation_energy_eV_per_atom": -0.226, "structure_is_by_analogy": true}, {"formula": "MgAg", "space_group": "Pm-3m", "share_of_atoms": 0.25, "formation_energy_eV_per_atom": -0.211, "structure_is_from": "the Materials Project"}, {"formula": "Sr4Zn51", "space_group": "R-3", "share_of_atoms": 0.096, "formation_energy_eV_per_atom": -0.219, "structure_is_from": "the Materials Project"}, {"formula": "SrAg5", "space_group": "P6/mmm", "share_of_atoms": 0.062, "formation_energy_eV_per_atom": -0.181, "structure_is_from": "the Materials Project"}], "energy_above_that_mixture_meV_per_atom": 97}, "notes_on_the_results": {"notes": ["No lower state came from starting with parallel spins."]}, "run_times": {"relaxation_and_ground_state": ["The learned potential PET-MAD, first guess at the structure, which DFT may not use (8 atoms): 11 s on 4 vCPUs (AMD EPYC).", "r²SCAN single point, 5 runs (8 atoms): from 6 s (242 k-points, light settings) to 16 s (50 k-points, spin-polarised) on 4 vCPUs, summing to 48 s.", "r²SCAN relaxation (8 atoms, 256 k-points, 7 steps): 27 s on 4 vCPUs (AMD EPYC).", "r²SCAN relaxation (8 atoms, 578 k-points, 5 steps): 12 s on 16 vCPUs (Intel Xeon).", "r²SCAN single point with band energies (8 atoms, 338 k-points, bands at 156 k-points): 20 s on 16 vCPUs (Intel Xeon).", "Together these used 14 vCPU-minutes."]}}